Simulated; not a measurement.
{"formula": "BiInS3", "space_group": "Pnma", "property": "point defect", "of": {"defect": "Bi vacancy"}, "method": {"name": "HSE06 supercell at one k-point, with the atoms held where r²SCAN+rVV10 left them after a search in PBEsol, and corrected for its size", "program": "VASP 6.6.1, with our DFT code for the band gap and the permittivities, and pydefect 0.10.1 for the correction", "known_error": "This sort of defect wasn't checked systematically, but donors' levels deeper than 0.1 eV were 0.3 eV from measured ones on average, and anion vacancies' 0.5 eV."}, "notes": ["Charges from +3 to −3 were calculated, in a supercell of 60 atoms whose images lie 10.1 Å apart. There, at one mean-value k-point, away from Γ, VASP relaxed 53 defect structures with PBEsol, and then, with r²SCAN+rVV10, the best at each charge that the defect held. A relaxation stops, often at its first step in the second functional, once it is predicted to gain under 4 meV more in the first or 8 meV in the second, and that gain is counted. One that runs out of steps may have up to 50 meV left. The size correction (after Kumagai and Oba) uses a static permittivity of 18 to 35 by axis.", "At a charge of −1 or above, the vacancy's holes can bond the anions around it in many ways. So further starting structures brought those anions together, or moved one towards the empty site. The most promising new structures, if any, were also relaxed in r²SCAN+rVV10, and count where it finds them clearly lower. A still lower one isn't ruled out.", "Only the nearest neighbours are listed, so longer bonds may be left out.", "The remaining notes are on the crystal's structure and ground state.", "Without spin–orbit coupling, the gap in r²SCAN+rVV10 of a compound of Pb, Bi or Po can be far wider than the real one, as it is in PbTe and Bi₂Te₃.", "With spin–orbit coupling a gap in r²SCAN+rVV10 is usually too narrow, so it needn't be nearer the real one than the gap without."], "caution": "The crystal's structure or ground state is in some doubt; see the notes after the results.", "structure": {"cell": {"a": 9.333, "b": 3.903, "c": 13.11}, "sites": [["Bi", "4c", 0.0166, 0.25, 0.155], ["In", "4c", 0.1571, 0.25, 0.5428], ["S", "4c", 0.1605, 0.25, 0.9776], ["S", "4c", 0.3053, 0.25, 0.7095], ["S", "4c", 0.4965, 0.25, 0.1153]], "relaxed_in": "r²SCAN+rVV10", "starting_structure": "a calculated one from the Alexandria database"}, "values": {"host_band_gap_eV": 2.17, "stable_charges": [3, 1, -3], "further_charges_may_be_stable": true, "transition_levels": [{"charges": "+3/+1", "above_valence_band_eV": 0.63, "below_conduction_band_eV": 1.55}, {"charges": "+1/-3", "above_valence_band_eV": 1.41, "below_conduction_band_eV": 0.77}]}, "ground_state": {"method": "r²SCAN+rVV10", "program": "our DFT code", "energy_above_hull_meV_per_atom": 0, "magnetic_order": "none"}, "notes_on_the_results": {"notes": ["VASP then ran HSE06 on eight of the defect's structures and on the perfect cell, with the atoms held. Those are the states that were stable in r²SCAN or might become so, and the hybrid hasn't tested any other charge. The valence-band top is the perfect cell's highest level, moved by r²SCAN's step from its k-point to the true top, and the gap of 2.2 eV is HSE06's by our DFT code. These values leave out spin–orbit coupling, which narrows the ground state's gap by 0.32 eV.", "A hybrid can put a charge's structures and spins in another order than r²SCAN+rVV10 does, and tends to favour bonds between anions. So any other one that r²SCAN+rVV10 had relaxed was to be repeated too, if by r²SCAN+rVV10's differences of energy it would come within 0.2 eV of being stable in HSE06, or within 0.8 eV where it has more such bonds than r²SCAN+rVV10's choice. That added two runs, at a charge of −1, but none of them changes the stable states.", "As the Fermi level rises through the gap, the defect's charge goes from +3 to +1, then −3. (+3/+1) lies 0.63 eV above the valence-band top and 1.55 eV below the conduction-band bottom. It takes more than one electron at once (negative U), and there the charge +2 lies 0.41 eV higher. (+1/−3) lies 1.41 eV above the valence-band top and 0.77 eV below the conduction-band bottom. It takes more than one electron at once (negative U), and there the charge 0 lies 0.40 eV higher, −1 lies 0.03 eV higher and −2 lies 0.56 eV higher.", "Counting from the valence-band top, the study from r²SCAN+rVV10's energies, in the same gap, has (+3/+1) at 0.53 eV; (+1/−3) at 1.27 eV.", "At a charge of −3, its 6 nearest S (at first 2.66 to 3.09 Å away) move by up to 0.2 Å outwards. At a charge of +1, one S atom nearby moves 2.5 Å, into the empty site, and then has 2 S at 2.07 to 2.10 Å. At a charge of +3, one S atom nearby moves 2.3 Å, into the empty site, and then has 2 S at 2.07 to 2.15 Å, while one other S atom moves 1.4 Å towards the site, and 4 atoms have between them formed 3 S–S bonds of 2.04 to 2.15 Å.", "The remaining notes are on the crystal's structure and ground state.", "Learned potentials relaxed some other structures of this formula and put them higher, and DFT didn't calculate them, so one may still be lower."]}, "run_times": {"this_property": ["Our DFT code, r²SCAN single point, 2 runs (20 atoms): 10 s (20 k-points) and 20 s (84 k-points) on 4 vCPUs (AMD EPYC).", "Our DFT code, r²SCAN single point with band energies, 2 runs (20 atoms, 20 k-points): 10 s (bands at 32 k-points) and 13 s (bands at 67 k-points) on 16 vCPUs (AMD EPYC).", "Our DFT code, r²SCAN single point with band energies, 3 runs (20 atoms): from 15 s (20 k-points, bands at 10 k-points) to 16 s (20 k-points, bands at 17 k-points) on 4 vCPUs (AMD EPYC), summing to 46 s.", "Our DFT code, HSE06 single point with band energies (20 atoms, 24 k-points, bands at 3 k-points): 90 s on 32 vCPUs (AMD EPYC).", "Our DFT code, r²SCAN DFPT Γ-point phonons, permittivity and Born charges with their ground state (20 atoms, 36 k-points, further k-points of its own for the field's response): 70 s on 16 vCPUs (AMD EPYC).", "pydefect, finite-size charge corrections, 71 runs: 2 to 4 s each on 4 vCPUs, summing to 2.9 min.", "Its runs, timed or not, include those on the perfect crystal, and the semilocal search for the defect's structures."]}}